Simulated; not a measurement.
{"formula": "Sc2NiIrIn4", "space_group": "Amm2", "property": "orbital make-up of the electronic states", "method": {"name": "r²SCAN, with Löwdin's projections of the states", "program": "our DFT code", "known_error": "In our tests on 61 crystals, our DFT code and VASP agreed within 0.05 eV on a centre and 1 point on a share nine times in ten, but another choice of orbitals often changes a share by 10 to 60% of itself, and typically moves a centre by 0.1 eV, or by 0.3 for an early metal's d and 0.7 for a metal's p."}, "notes": ["Our DFT code projects the states on free atoms' orbitals, made orthogonal by Löwdin's method, and our own script averages over energy, so counts and shares are approximate.", "A shell's centre is the mean energy of the middle 80% of its filled states, over all its element's atoms, and its marks are the means around their 10% and 90% points. Its count includes its share of the bonds, so a formally empty shell has one too.", "Energies are from the Fermi level, and states are counted down to −12 eV, or −17 for Sc 3d, In 5s and In 5p. A shell may have gaps between its marks, so its centre is a mean and needn't be a level. Weight in a distant band can pull a mark far out, and the centre too.", "Densities of states are of both spins, and are converged to about 5%, except beside narrow peaks and in dips. Those at the Fermi level are averaged over about 0.1 eV, so beside a steep edge they take in its tail.", "The rest of the states lies in shells that aren't named, such as most elements' outer s, or in no orbital, as between the atoms. Most metals' empty p shells aren't projected on, so their neighbours' counts and shares take in part of that weight.", "The d shell of Sc is wide enough to take in part of the neighbours' states, so its weight in the filled states and at the Fermi level can be too high.", "These states are calculated without spin–orbit coupling, which would split In 5p and Ir 5d."], "structure": {"cell": {"a": 7.629, "b": 4.163, "c": 9.93}, "sites": [["Sc", "2a", 0, 0, 0], ["Sc", "2b", 0.5, 0, 0.1432], ["Ni", "2a", 0, 0, 0.2833], ["Ir", "2b", 0.5, 0, 0.8459], ["In", "4c", 0.1925, 0, 0.7078], ["In", "4c", 0.2909, 0, 0.427]], "relaxed_in": "r²SCAN", "starting_structure": "a calculated one from the Open Quantum Materials Database"}, "values": {"filled_shells": {"Sc 3d": {"electrons_per_atom": 1.7, "centre_eV": -1.9, "lower_mark_eV": -5.3, "upper_mark_eV": -0.2}, "Ni 3d": {"electrons_per_atom": 8.9, "centre_eV": -1.79, "lower_mark_eV": -2.7, "upper_mark_eV": -1.0}, "Ir 5d": {"electrons_per_atom": 8.2, "centre_eV": -2.58, "lower_mark_eV": -4.1, "upper_mark_eV": -1.2}, "In 5s": {"electrons_per_atom": 1.1, "centre_eV": -6.21, "lower_mark_eV": -8.8, "upper_mark_eV": -2.1}, "In 5p": {"electrons_per_atom": 2.4, "centre_eV": -3.22, "lower_mark_eV": -7.1, "upper_mark_eV": -0.6}}, "states_at_the_fermi_level_per_eV_per_atom": 0.53, "mean_states_per_eV_per_atom_in_ranges_from_the_fermi_level": {"−1.5 to 0 eV": 0.66, "−0.3 to 0 eV": 0.56, "0 to 0.3 eV": 0.49, "0 to 1.5 eV": 0.61}, "shares_at_the_fermi_level_percent": {"Sc 3d": 38, "In 5p": 33, "Ni 3d": 10, "Ir 5d": 8, "In 5s": 3, "the rest": 8}, "states_at_the_fermi_level_per_eV_per_atom_of_its_element": {"Sc 3d": 0.79, "Ni 3d": 0.41, "Ir 5d": 0.36, "In 5s": 0.035, "In 5p": 0.35}}, "ground_state": {"method": "r²SCAN", "program": "our DFT code", "energy_above_hull_meV_per_atom": 50, "magnetic_order": "none"}, "notes_on_the_results": {"notes": ["Within 1.5 eV of the Fermi level the density of states, per eV and atom and averaged over about 0.1 eV, is highest (1.27) at +1.35 eV. Within 1.5 eV of the Fermi level it is lowest (0.39) at +0.85 eV."]}, "run_times": {"this_property": ["Our DFT code, r²SCAN single point with density of states (8 atoms, 405 k-points, 2,601-point k-mesh for the density of states): 65 s on 16 vCPUs (AMD EPYC)."]}}